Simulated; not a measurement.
{"formula": "YCu4As2", "space_group": "P4_2/mnm", "property": "plasma frequency and Fermi velocity", "method": {"name": "r²SCAN", "program": "The DFT code and BoltzTraP2 26.3.1", "known_error": "In our tests on 28 metals, its plasma frequencies missed the measured ones by 13% in the median and were mostly too high, most of all in the magnets Fe and FeSn, at 1.7 and 2.6 times the measured."}, "notes": ["BoltzTraP2 interpolated the bands from 644 irreducible k-points. The sums over the Fermi surface are at 300 K, without spin–orbit coupling. The plasma frequency is Drude's, unscreened. All electrons are taken to have one mean free path λ, which isn't calculated. Correlations that make electrons heavier are left out."], "values": {"plasma_frequency_eV": 4.12, "rms_fermi_velocity_1e5_m_per_s": 6.06, "resistivity_times_mean_free_path_1e-16_ohm_m2": 19.4, "lowest_plasma_frequency_eV": 3.99, "highest_plasma_frequency_eV": 4.19, "resistivity_times_mean_free_path_along_best_axis_1e-16_ohm_m2": 18.7, "resistivity_times_mean_free_path_along_worst_axis_1e-16_ohm_m2": 21.0}, "structure": {"cell": {"a": 7.39, "c": 3.917}, "sites": [["Y", "2a", 0, 0, 0], ["Cu", "8i", 0.155, 0.5862, 0], ["As", "4f", 0.2875, 0.2875, 0]], "relaxed_in": "r²SCAN", "starting_structure": "a calculated one from the Alexandria database"}, "ground_state": {"method": "r²SCAN", "program": "dft", "energy_above_hull_meV_per_atom": 49, "magnetic_order": "none"}, "notes_on_the_results": {"notes": ["The plasma frequency is 4.19 eV in the ab plane and 3.99 along c, with a root mean square of 4.12. On their own k-mesh, these sums have 0.27 states per eV and atom at the Fermi level.", "The resistivity times λ is 18.7 × 10⁻¹⁶ Ω m² in the ab plane and 21.0 along c, with a harmonic mean of 19.4."]}, "run_times": {"this_property": ["r²SCAN single point with band energies (14 atoms, 216 k-points, bands at 48 k-points): 38 s on 4 vCPUs (Intel Xeon).", "r²SCAN single point with band energies, 6 runs (14 atoms, 216 k-points): from 24 s (bands at 110 k-points) to 76 s (bands at 320 k-points) on 16 vCPUs (Intel Xeon), summing to 4.5 min.", "BoltzTraP2, band interpolation and Boltzmann transport, 4 runs (14 atoms, 6 bands): from 5 s (48 irreducible k-points) to 8 s (644 irreducible k-points) on 4 vCPUs (AMD EPYC), summing to 27 s.", "Together these used 76 vCPU-minutes."]}}